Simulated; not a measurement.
{"formula": "Sc0.5Mn0.5B2", "space_group": "P6/mmm", "property": "random alloy", "of": {"alloy": "Sc1-xMnxB2", "x": 0.5}, "method": {"name": "r²SCAN on a special quasirandom cell of 60 atoms, at 0 K and without the entropy of mixing", "program": "The DFT code, and icet 4.0 for the arrangement", "known_error": "We have no test on such alloys, and in our tests on eight alloys of two metals, the mixing energy missed the measured or fitted one by 17 meV per atom on average, and by 48 in Cu–Au."}, "notes": ["In our tests on metals, r²SCAN made strong magnets' moments 14% too large on average, and gave moments to many that have no magnetic order, which can also shift a mixing energy.", "The distances are means over each shared site's 12 nearest atoms."], "values": {"mixing_energy_meV_per_atom": 33.7, "interaction_parameter_eV_per_shared_site": 0.404, "formation_energy_eV_per_atom": -0.586, "net_spin_moment_μB_per_atom": null, "mean_sizes_of_spin_moments_in_atomic_spheres_μB": {"Mn": 3.18}, "density_g_per_cm3": 4.38, "volume_Å3_per_atom": 9.05, "volume_above_vegards_law_percent": 1.4, "mean_nearest_neighbour_distances_Å": {"Sc–B": 2.45, "Mn–B": 2.42}}, "structure": {"cell": {"a": 3.065, "c": 3.337}, "sites": [[{"Sc": 0.5, "Mn": 0.5}, "1a", 0, 0, 0], ["B", "2d", "1/3", "2/3", 0.5]], "relaxed_in": "r²SCAN", "starting_structure": "one between the relaxed ScB2 and MnB2, both begun in the structure of ScB2, which is a measured one from the Crystallography Open Database"}, "ground_state": {"method": "r²SCAN", "program": "dft", "energy_above_hull_meV_per_atom": 124}, "notes_on_the_results": {"notes": ["Among measured and predicted phases the hull is of ScMnB4 (Pbam), and lies 90 meV per atom below the end members in this structure, from which the mixing energy is taken.", "The mixing energy takes the end members on the cell's own k-points, and would be 33.8 meV per atom with them on their usual meshes. In our tests on small cells of metals, the k-points left errors of up to 4 meV per atom in the mixing energy.", "The cell's spins were started in the antiferromagnetic order that was found for MnB2. No other start was tried, so a lower state may exist, and a real alloy's spins may be disordered. The mixing energy is taken from each end member's own lowest state, which for ScB2 has no moments.", "The cell's net moment of 0.09 μB per atom doesn't count as a value, since it depends on how this one arrangement shares the atoms between the two directions of spin.", "The structure is the supercell's average, in ScB2's symmetry, and the atoms lie up to 0.10 Å from its sites. A learned potential took the relaxation's first steps, and DFT finished it.", "The formation energy is relative to antiferromagnetic δ-Mn (lower in r²SCAN than its usual form), hcp Sc (ferromagnetic in r²SCAN, unlike the real metal; the moments lower it by about 40 meV per atom) and α-rhombohedral B.", "The crystal lies 124 meV per atom above another structure of this formula, one built by analogy with a form of ScFeB₄, in space group Pbam. That structure has a formation energy of −0.710 eV per atom and 8.8 Å³ per atom, and is listed with 24 atoms in its primitive cell. On its own mesh of k-points, that structure's gap is zero in r²SCAN."]}, "run_times": {"this_property": ["r²SCAN single point, 17 runs: from 3 s (3 atoms, 1,210 k-points, light settings) to 28 s (3 atoms, 3,600 k-points) on 4 vCPUs (AMD EPYC), summing to 2.5 min.", "r²SCAN single point, 2 runs (spin-polarised): 17 s (6 atoms, 1,800 k-points) and 5.1 min (60 atoms, 180 k-points) on 16 vCPUs (AMD EPYC).", "r²SCAN relaxation, 5 runs: from 6 s (3 atoms, 1,584 k-points, 6 steps) to 16 s (3 atoms, 1,911 k-points, spin-polarised, 9 steps) on 4 vCPUs (AMD EPYC), summing to 54 s.", "r²SCAN relaxation, 4 runs (spin-polarised): from 10 s (6 atoms, 800 k-points, 7 steps) to 3.9 min (60 atoms, 80 k-points, 5 steps) on 16 vCPUs (AMD EPYC), summing to 4.5 min.", "r²SCAN single point with band energies, 3 runs: from 6 s (3 atoms, 1,617 k-points, bands at 500 k-points) to 12 s (6 atoms, 2,048 k-points, bands at 40 k-points, spin-polarised) on 4 vCPUs (AMD EPYC), summing to 30 s.", "r²SCAN single point with band energies, 2 runs (6 atoms, 2,048 k-points, spin-polarised): 9 s (bands at 330 k-points) and 9 s (bands at 1,046 k-points) on 16 vCPUs (AMD EPYC).", "The learned potential PET-OMat, first guess at the structure, which DFT may not use (3 atoms): 6 s on 4 vCPUs (Intel Xeon).", "The learned potential PET-OMat, relaxations of the shaken end members, with the choice of their supercell (60 atoms): 21 s on 4 vCPUs (Intel Xeon).", "icet and the learned potential PET-OMat, search for a special quasirandom structure, and its relaxation to start DFT from (60 atoms): 38 s on 4 vCPUs (AMD EPYC).", "Together these used 3.0 vCPU-hours.", "Its runs, timed or not, include those on its pure end members."]}}